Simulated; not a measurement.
{"formula": "OsAl2", "space_group": "I4/mmm", "property": "band gap", "method": {"name": "HSE06, without phonons or spin–orbit coupling, but for the values that name the coupling", "program": "our DFT code"}, "notes": ["HSE06's band edges were sought on its k-mesh, at points where the ground state's bands lie at or near their edges, and where its own levels pointed to a narrower gap. So a place that symmetry doesn't fix is usually taken from those bands, and is only rough.", "The change that spin–orbit coupling makes to the gap is from HSE06 made self-consistent with it.", "Coordinates of k are in the reciprocal axes of the conventional cell."], "values": {"band_gap_eV": 0.99, "gap_type": "indirect", "valence_top_at": "near k = (0.22, 0.22, 0)", "conduction_bottom_at": "near k = (0.31, 0.31, 1)", "least_direct_gap_eV": 2.08, "least_direct_gap_at": "near k = (0.5, 0.35, 0.5)", "band_gap_with_spin_orbit_eV": 1.05, "least_direct_gap_with_spin_orbit_eV": 2.07}, "structure": {"cell": {"a": 3.157, "c": 8.31}, "sites": [["Os", "2a", 0, 0, 0], ["Al", "4e", 0, 0, 0.3387]], "relaxed_in": "r²SCAN", "starting_structure": "a calculated one from the Materials Project"}, "ground_state": {"method": "r²SCAN", "program": "our DFT code", "energy_above_hull_meV_per_atom": 0, "band_gap_eV": 0.46, "band_gap_with_spin_orbit_eV": 0.52, "magnetic_order": "none"}, "notes_on_the_results": {"notes": ["The remaining notes are on the crystal's structure and ground state.", "An estimate puts this formula's other structure higher. It rests on a stored DFT result in VASP's r²SCAN+rVV10, shifted by a fit to the scale of our DFT code's r²SCAN. Only the shift depends on a structure that a learned potential relaxed."], "on_the_method": {"known_error": "In our tests on 13 compounds of Ru, Rh or Os without moments, to which it gave under 2.3 eV, HSE06's gap was always wider than the measured one, by 0.35 eV on average."}}, "run_times": {"this_property": ["Our DFT code, HSE06 single point with band energies, 2 runs (3 atoms): 6 s (128 k-points, bands at 3 k-points) and 7 s (432 k-points, bands at 7 k-points) on 16 vCPUs (AMD EPYC).", "Our DFT code, HSE06+SOC single point with band energies (3 atoms, 128 k-points, bands at 3 k-points): 12 s on 16 vCPUs (AMD EPYC).", "Together these used 6.7 vCPU-minutes."]}}